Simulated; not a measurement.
{"formula": "La3NpO8", "space_group": "Cmcm", "property": "refractive index and optical absorption", "method": {"name": "r²SCAN by independent particles, moved to HSE06's gap, without excitons, local fields, phonons or spin–orbit coupling", "program": "dft", "known_error": "In our tests on 54 crystals with direct gaps over 1.2 eV, it missed the refractive index measured below the gap by 3% on average, while Abbe numbers were about a quarter too high, and absorption near the edge was often only half the measured."}, "notes": ["The onsets share the error of HSE06's gap. In our three tests on gaps that end in an empty f level, HSE06 without spin–orbit coupling lay 0 to 1.1 eV above the measured optical gap.", "Coordinates of k are in the reciprocal axes of the conventional cell.", "The remaining notes are on the crystal's structure and ground state.", "Where empty 5f levels set the gap, that in r²SCAN can be far narrower than a hybrid functional's, and we haven't tested it against measurement.", "With spin–orbit coupling a gap in r²SCAN is usually too narrow, so it needn't be nearer the real one than the gap without."], "caution": "Some of these results are doubtful; see the notes after them.", "structure": {"cell": {"a": 8.875, "b": 12.499, "c": 6.471}, "sites": [["La", "4c", 0, 0.1024, 0.25], ["La", "8g", 0.2182, 0.3922, 0.25], ["Np", "4c", 0, 0.6842, 0.25], ["O", "4c", 0, 0.5245, 0.25], ["O", "4c", 0, 0.8428, 0.25], ["O", "8e", 0.1622, 0, 0], ["O", "8f", 0, 0.3076, 0.0564], ["O", "8g", 0.2295, 0.6947, 0.25]], "relaxed_in": "r²SCAN", "starting_structure": "a guess, made by putting other elements into another crystal's structure, and relaxing or resizing it with learned potentials"}, "values": {"refractive_index_at_long_wavelengths": 2.15, "electronic_permittivity": 4.63, "refractive_index_at_589_nm": 2.22, "refractive_index_at_589_nm_by_polarisation": {"along a": 2.23, "along b": 2.22, "along c": 2.23}, "birefringence_at_long_wavelengths": 0.008, "birefringence_at_589_nm": 0.012, "abbe_number": 19, "onset_of_direct_absorption_at_1_per_μm_eV": 2.99, "onset_above_band_gap_eV": 0.18, "onset_of_direct_absorption_at_10_per_μm_eV": 4.03, "direct_absorption_at_589_nm_per_μm": 0, "efficiency_of_an_ideal_solar_cell_0.5_μm_thick_by_direct_absorption_percent": 4.2}, "ground_state": {"method": "r²SCAN", "program": "dft", "energy_above_hull_meV_per_atom": 29, "magnetic_order": "none"}, "notes_on_the_results": {"notes": ["Every transition is moved up by 1.68 eV, which makes the least direct gap 2.81 eV, as in HSE06. That is also its band gap.", "The transition across r²SCAN's least direct gap, at a point near k = (0, 0.5, 0), is forbidden or nearly so: its Kane energy 2|p|²/m is under 0.01 eV. No transition at that point up to 3.0 eV higher has a mean Kane energy of 1 eV.", "Some polarisation reaches 1 per μm at 2.92 eV, and at 3.15 eV all of them do, a spread of 0.23 eV. By axis, it is first reached at 2.92 eV along a, 3.07 eV along b and 2.98 eV along c.", "Up to 10 eV, the mean ε₂, smoothed by 0.1 eV, has peaks of 3.5 at 4.5 eV, 2.7 at 6.0 eV, 5.6 at 7.6 eV and 4.9 at 8.9 eV.", "Sunlight (AM1.5G) offers 3.0 mA/cm² above the band gap of 2.81 eV, of which a film 500 nm thick on a mirror, with no reflection at its front, absorbs 1.8. With only the radiative loss of a perfect absorber with that gap, a film's efficiency would be 4.2%. That is as uncertain as the absorption near the edge.", "The shift exceeds the gap that it corrects, so the strength of the absorption near the edge is uncertain. With an empty 5f shell, the real absorption can begin far under HSE06's gap. UO₃'s begins about 1 eV under it (Wei et al., Chem. Sci. 16, 6744, 2025), and uranyl salts absorb from 2.5 eV (Skrodzki et al., Sci. Rep. 8, 11629, 2018), though our HSE06 gives UO₂F₂ a gap of 5.0 eV. If p, d or f levels of Np form a band edge, spin–orbit coupling mixes them, which can brighten a weak or forbidden transition, though not one that parity forbids, and can shrink the spread between polarisations. r²SCAN misplaces the f levels of La and Np, so the transitions from or to them are unreliable.", "Spin–orbit coupling, which is left out, narrows the least direct gap by 0.21 eV, and may move the onsets by as much. The Abbe number would be lower, with the edge so near to blue light."]}, "run_times": {"this_property": ["HSE06 single point with band energies (24 atoms, 54 k-points, bands at 6 k-points): 6.2 min on 16 vCPUs (AMD EPYC).", "r²SCAN single point with independent-particle optics, 2 runs (24 atoms, 75 k-points): 86 s (1 k-point for the optics, 128 empty bands) and 24 min (172 empty bands, k·p interpolation between the k-points) on 4 vCPUs (Intel Xeon).", "Together these used 3.4 vCPU-hours."]}}